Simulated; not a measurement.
{"fragment": "CH3", "formula": "CH3", "face": "NiAl(100)", "about": "Part of a network of reactions for the thermal atomic layer deposition of NiAl on itself. The slab was cut from the crystal at rev-vdW-DF2's lattice (a = 2.881 Å), and is 8.6 Å thick, with its lowest 57% of atoms held and Al outermost. In rev-vdW-DF2 its surface energy is 26% above that of the lowest face that was tried, (110), at chemical potentials midway between those of the film's equilibria with its two neighbouring solids. In rev-vdW-DF2's tests of this slab with Cl, CO and an adatom, a finer k-mesh than the energies' moved an energy of adsorption by up to 0.02 eV (1.4%), a wider cell (where the site was the same) by 0.007 eV (0.4%), and more held layers by 0.03 eV (1.9%), where the percentages are of those energies' mean size.", "method": "Plane-wave PAW DFT. rev-vdW-DF2 made the structures and vibrations, from starts that learned potentials proposed, and r²SCAN+rVV10, optB88-vdW and RPBE are single points on those structures. optB88-vdW is close kin to rev-vdW-DF2, so their agreement shows little, and RPBE has no dispersion, so it binds large fragments too weakly. A star marks what is adsorbed. Each fragment is alone in its cell on a clean face, where a film that grows is crowded and rough. Energies are electronic, with no zero-point energy unless they say so. The slab is Al48Ni36, with its lowest 48 atoms held, in a cell of 1.00 nm² by 25 Å, with a dipole correction. Its k-mesh is 2×2 shifted for structures and 3×3 shifted for energies, which are extrapolated from a Gaussian smearing of 0.2 eV. Each energy had a search for lower electronic states. rev-vdW-DF2's also tested for a magnet, and the other methods have spin only where it found one. Free molecules and solids were relaxed in rev-vdW-DF2 too, in cells and meshes of their own, and each method has one cutoff for them and the slab. Atoms count as bonded within 1.22 times the sum of their covalent radii plus 0.1 Å, and hollows of different stacking aren't told apart. Wavenumbers are with the slab held still, so by the reduced mass the stretch of a bond to one of its atoms is too low, by up to about half where that atom is much the lighter.", "search": "The learned potential PET-MAD relaxed 32 starts, which were made by docking it at random sites. It then tried 16 changes to the lowest. Another learned potential relaxed 96 more starts. DFT relaxed 2 of the proposed structures.", "known_errors": ["Against 9 binding energies of H, O and small molecules on Ru, Rh and Ir, derived from measurements, the mean absolute error was 0.33 eV (29% of the mean size) in rev-vdW-DF2, 0.49 (43%) in r²SCAN+rVV10, 0.33 (29%) in optB88-vdW and 0.29 (25%) in RPBE. In rev-vdW-DF2, all of them were too strong. RPBE's error is mostly that of NH₃ and two alkanes, which it binds too weakly or not at all. In rev-vdW-DF2, 7 differences between them of over 0.2 eV (0.61 on average) were 25% off, and 100% had the right sign. So rev-vdW-DF2 missed our pass mark (0.2 eV and 25%, with differences under 50% off and 85% right in sign). Trends between faces are barely tested. No measured case had a halogen, a precursor or a large ligand, or was on Mo or a compound.", "A random 75 early fragments were searched again, about three times as hard and from another seed. In rev-vdW-DF2 that found a state over 0.1 eV lower (3% of a mean formation energy) in 6 of them, by at most 0.8 eV. The larger ones among them had had about 50 to 65 starts on PET-MAD, where later ones have 112."], "adsorption_energy_eV": {"reaction": "CH3(g) → CH3*", "unpaired_electrons_in_the_gas": 1, "rev-vdW-DF2": -2.71, "r²SCAN+rVV10": -2.61, "optB88-vdW": -2.72, "RPBE": -2.31, "range": "0.41 eV, 16% of their mean size (0.11 eV without RPBE)", "signs": "agree"}, "formation_energy_eV": {"reaction": "CH4(g) → CH3* + 0.5 H2(g)", "rev-vdW-DF2": -0.25, "r²SCAN+rVV10": -0.27, "optB88-vdW": -0.31, "RPBE": 0.06, "range": "0.37 eV, 166% of their mean size (0.06 eV without RPBE)", "signs": "differ, but only by RPBE's"}, "desorption": {"about": "Whole, by detailed balance with an ideal gas, assuming that every collision sticks with no barrier, on 15 sites a nm². It may react sooner. The adsorbate's atoms vibrate harmonically on a rigid slab, with imaginary modes and those under 50 cm⁻¹ raised to that, which understates the entropy of what is loosely bound.", "°C": [200, 300, 400], "rev-vdW-DF2_zero_point_change_on_adsorbing_eV": 0.13, "free_energy_of_adsorption_at_10_Pa_eV": {"rev-vdW-DF2": [-1.54, -1.32, -1.1], "r²SCAN+rVV10": [-1.45, -1.22, -1.0], "optB88-vdW": [-1.56, -1.33, -1.11], "RPBE": [-1.15, -0.93, -0.71]}, "log10_rate_constant_per_s": {"rev-vdW-DF2": [-12.1, -7.3, -4.0], "r²SCAN+rVV10": [-11.1, -6.5, -3.3], "optB88-vdW": [-12.2, -7.4, -4.1], "RPBE": [-7.9, -3.9, -1.0], "range": [4.3, 3.5, 3.1], "range_without_RPBE": [1.1, 0.9, 0.8]}}, "in_rev-vdW-DF2": {"bonded": "C to 1 Al", "bonds_to_the_slab_Å": {"C1–Al(s)": [2.0]}, "own_bonds_Å": {"C1–H2": 1.1, "C1–H3": 1.1, "C1–H4": 1.1}, "bader_charge_e": -0.75, "bader_charges_e": {"C1": -0.71, "H2": -0.01, "H3": -0.01, "H4": -0.01}, "work_function_eV": {"clean": 4.22, "with_it": 4.28}, "largest_move_of_a_slab_atom_Å": 0.25, "wavenumbers_cm-1": "27 108 113 469 630 633 1166 1387 1394 2916 2990 2991", "structure_Å": "C1 0.00 0.00 2.24; H2 0.37 0.96 2.64; H3 0.65 -0.80 2.64; H4 -1.01 -0.16 2.65; Al(s) -0.01 0.00 0.25"}, "run_times": ["a search for a fragment's poses with the learned potential PET-MAD (88 atoms): 86 s on 16 vCPUs (AMD EPYC).", "relaxations with a learned potential, and not DFT (88 atoms): 10 s on one shared H100.", "rev-vdW-DF2 relaxation of a slab, 3 runs (84 to 88 atoms): 53 to 204 s each on 16 vCPUs (AMD EPYC, Intel Xeon).", "rev-vdW-DF2 single point on a slab, with a search for lower electronic states, 3 runs (84 to 88 atoms): 25 to 516 s each on 16 vCPUs (AMD EPYC, Intel Xeon).", "r²SCAN+rVV10 single point on a slab, with a search for lower electronic states, 2 runs (84 to 88 atoms): 139 to 214 s each on 16 vCPUs (AMD EPYC, Intel Xeon).", "optB88-vdW single point on a slab, with a search for lower electronic states, 2 runs (84 to 88 atoms): 32 to 37 s each on 16 vCPUs (AMD EPYC).", "RPBE single point on a slab, with a search for lower electronic states, 2 runs (84 to 88 atoms): 40 to 58 s each on 16 vCPUs (AMD EPYC, Intel Xeon).", "rev-vdW-DF2 force constants of an adsorbate by finite differences in the DFT code (88 atoms): 984 s on 16 vCPUs (Intel Xeon)."]}